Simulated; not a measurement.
{"formula": "YAgSn2S4", "space_group": "P2/m", "property": "surface energy and band edges", "of": {"face": "(1 0 -1)", "termination": "half a plane of AgSn, with S at 0.09 Å beneath it as cut"}, "method": {"name": "r²SCAN on a slab, with HSE06 for the band edges that are marked so", "program": "dft", "known_error": "In our tests on ten faces, ionisation energies were on average 0.4 eV off in HSE06 and 0.8 in r²SCAN, and up to 1.1 and 1.7 too low (MgO), and seven faces' affinities 0.3 and 0.4 eV off on average, and up to 0.9 and 1.2; the surface energy is untested."}, "notes": ["The cut leaves half of one plane on each side, and a face that ends in a whole plane can have very different values.", "The cut breaks 15.4 Sn–S (2.86 to 2.94 Å) and 9.2 Ag–S (2.82 to 2.83 Å) bonds per nm², for the two new faces together.", "The slab is bare and stoichiometric. A learned potential (PET-OMat) chose its cut and starting positions, from which r²SCAN relaxed it, with its middle held. A reconstruction may have been missed.", "The values leave out spin–orbit coupling.", "The remaining notes are on the crystal's structure and ground state.", "r²SCAN puts Cu's and Ag's filled d levels too high, so such a compound's gap is typically 0.6 to 1.1 eV too narrow, and can close."], "caution": "Some of these results are doubtful; see the notes after them.", "structure": {"cell": {"a": 6.853, "b": 4.02, "c": 7.111, "beta": 109.16}, "sites": [["Ag", "1a", 0, 0, 0], ["Y", "1e", 0.5, 0.5, 0], ["Sn", "1f", 0, 0.5, 0.5], ["Sn", "1g", 0.5, 0, 0.5], ["S", "2m", 0.2632, 0, 0.7649], ["S", "2n", 0.2519, 0.5, 0.2365]], "relaxed_in": "r²SCAN", "starting_structure": "a calculated one from the Alexandria database", "slab": {"atoms": 64, "thickness_A": 22.7, "surface_cell": {"a": 8.04, "b": 8.1, "gamma": 90.0}}}, "values": {"surface_energy_J_per_m2": 0.17, "ionisation_energy_eV": 4.72, "electron_affinity_eV": 3.95, "ionisation_energy_hse06_eV": 4.95, "electron_affinity_hse06_eV": 3.82, "gap_at_face_eV": 0.77, "tensile_surface_stress_averaged_over_directions_N_per_m": -0.4, "outer_atoms_move_out_from_slab_middle_A": {"Ag": -0.14, "Sn": -0.14}}, "ground_state": {"method": "r²SCAN", "program": "dft", "energy_above_hull_meV_per_atom": 119, "magnetic_order": "none"}, "notes_on_the_results": {"notes": ["Relaxing moves Ag atoms by up to 2.6 Å, so the values are of a face that has rearranged, and may no longer end as it was cut.", "The surface stress isn't converged with thickness: a thinner slab gives -0.6 N/m."]}, "run_times": {"this_property": ["The learned potential PET-OMat, first guess at the structure, which DFT may not use (8 atoms): 9 s on 4 vCPUs (AMD EPYC).", "The learned potential PET-OMat, screening and relaxations of candidate slabs, 3 runs (at most 128 atoms): from 68 s (1 face) to 4.8 min (14 faces) on 16 vCPUs (AMD EPYC), summing to 8.1 min.", "r²SCAN relaxation in a fixed cell, 7 runs (cell with vacuum): from 43 s (32 atoms, 12 k-points, 5 steps) to 2.9 min (32 atoms, 12 k-points, 18 steps) on 16 vCPUs (Intel Xeon), summing to 9.3 min.", "r²SCAN single point, 11 runs: from 9 s (16 atoms, 120 k-points) to 96 s (64 atoms, 16 k-points, cell with vacuum) on 16 vCPUs (Intel Xeon), summing to 7.3 min.", "r²SCAN single point, 2 runs (32 atoms, 6 k-points, cell with vacuum): 43 to 44 s each on 4 vCPUs (Intel Xeon).", "r²SCAN single point with band energies, 3 runs (16 k-points, bands at 16 k-points, cell with vacuum): from 87 s to 1.9 min (both of those: 48 atoms) on 16 vCPUs (Intel Xeon), summing to 5.1 min.", "r²SCAN single point with band energies, 2 runs (8 atoms, bands at 1 k-point): 10 s (80 k-points) and 12 s (96 k-points) on 4 vCPUs (Intel Xeon).", "HSE06 single point with band energies (8 atoms, 80 k-points, bands at 4 k-points): 21 s on 16 vCPUs (Intel Xeon).", "HSE06 single point, 4 runs: from 12 s (8 atoms, 80 k-points) to 2.3 min (32 atoms, 6 k-points, cell with vacuum) on 16 vCPUs, summing to 6.1 min.", "Together these used 9.8 vCPU-hours.", "These runs were for 4 cuts of its faces together."]}}